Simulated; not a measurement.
{"formula": "CaCuAl3", "space_group": "I4mm", "property": "relaxed structure and formation energy", "method": {"name": "r²SCAN", "program": "dft", "known_error": "On alloys and other crystals with few anions or none in our tests, it missed measured formation enthalpies by 0.05 eV per atom and volumes by 1.5% on average. Its competing phases and elements may have used any of our builds. Put on one zero, their energies agreed within 0.13 meV per atom in nine of ten, but about one magnetic run in fifty ended in another state."}, "notes": ["A learned potential took the relaxation's first steps, and DFT finished it. No distortion of lower symmetry was looked for, except any that an order of spins or orbitals brings, so the crystal may be unstable against one.", "The hull is built from a list of measured and predicted phases of these elements, in the same method. Most of those were relaxed by a learned potential and then loosely by DFT, which in a few left the potential's cell as it was.", "In our tests the cohesive energies of 22 transition metals missed by 0.4 eV per atom on average, and a compound carries its elements' errors in proportion.", "The states at the Fermi level are averaged over about 0.1 eV.", "A label such as Al1 counts that element's sites, in the structure's order.", "The formation energy is relative to fcc Ca, fcc Cu and fcc Al.", "Our list of phases has no other structure of this formula, so none was compared."], "structure": {"cell": {"a": 4.133, "c": 11.076}, "sites": [["Ca", "2a", 0, 0, 0], ["Cu", "2a", 0, 0, 0.3871], ["Al", "2a", 0, 0, 0.6065], ["Al", "4b", 0, 0.5, 0.2619]], "relaxed_in": "r²SCAN", "before_relaxation": {"source": "a calculated one from the Alexandria database", "space_group": "I4mm", "cell": {"a": 4.099, "c": 11.432}, "sites": [["Ca", "2a", 0, 0, 0], ["Cu", "2a", 0, 0, 0.3925], ["Al", "2a", 0, 0, 0.609], ["Al", "4b", 0, 0.5, 0.2633]]}}, "values": {"formation_energy_eV_per_atom": -0.325, "energy_above_hull_meV_per_atom": 21, "cohesive_energy_eV_per_atom": 3.68, "band_gap_eV": 0.0, "states_at_fermi_level_per_eV_per_atom": 0.34, "unenhanced_sommerfeld_coefficient_mJ_per_K2_per_mol_of_atoms": 0.81, "density_g_per_cm3": 3.24, "volume_Å3_per_atom": 18.92, "magnetic_order": "none", "dimensions_of_bonding": 3, "is_polar": true, "nearest_neighbours_Å": {"Cu–Al": 2.43, "Ca–Al": 3.15}, "neighbours": {"Ca": "12 Al (4 at 3.15, 4 at 3.35 and 4 at 3.56 Å) and 4 Cu at 3.18 Å", "Cu": "5 Al (1 at 2.43 and 4 at 2.49 Å) and 4 Ca at 3.18 Å", "Al1": "1 Cu at 2.43 Å, 4 Al at 2.69 Å and 4 Ca at 3.15 Å", "Al2": "2 Cu at 2.49 Å, 6 Al (2 at 2.69 and 4 at 2.92 Å) and 4 Ca (2 at 3.35 and 2 at 3.56 Å) [distorted cuboctahedron]"}, "lowest_mixture_of_other_formulas": [{"formula": "CaCu2Al5", "space_group": "Immm", "share_of_atoms": 0.4, "formation_energy_eV_per_atom": -0.323, "structure_is_from": "Alexandria"}, {"formula": "CaAl2", "space_group": "Fd-3m", "share_of_atoms": 0.3, "formation_energy_eV_per_atom": -0.363, "structure_is_from": "the Materials Project"}, {"formula": "CaCu2Al3", "space_group": "P6/mmm", "share_of_atoms": 0.3, "formation_energy_eV_per_atom": -0.358, "structure_is_from": "Alexandria"}], "energy_above_that_mixture_meV_per_atom": 21}, "notes_on_the_results": {"notes": ["The relaxed crystal is itself among the listed phases, one built by analogy with a form of CaAuAl₃.", "No moments survive from a start with parallel spins."]}, "run_times": {"relaxation_and_ground_state": ["The learned potential PET-MAD, first guess at the structure, which DFT may not use (5 atoms): 13 s on 4 vCPUs (Intel Xeon).", "r²SCAN single point, 4 runs (5 atoms): from 5 s (400 k-points, light settings) to 10 s (128 k-points, spin-polarised) on 4 vCPUs (AMD EPYC), summing to 31 s.", "r²SCAN relaxation, 2 runs (5 atoms): 15 s (864 k-points, 4 steps) and 20 s (400 k-points, 7 steps) on 4 vCPUs (AMD EPYC).", "r²SCAN single point with band energies (5 atoms, 512 k-points, bands at 187 k-points): 16 s on 4 vCPUs (AMD EPYC).", "Together these used 6.3 vCPU-minutes."]}}